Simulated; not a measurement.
{"fragment": "Mo(C6H6)", "formula": "MoC6H6", "abbreviations": {"C6H6": "benzene, C6H6"}, "face": "Mo(321)", "about": "Part of a network of reactions for the thermal atomic layer deposition of Mo on itself. The slab was cut from the crystal at rev-vdW-DF2's lattice (a = 3.149 Å), and is 8.2 Å thick, with its lowest 45% of atoms held. It has narrow (110) terraces, between close-packed steps. In rev-vdW-DF2's tests of this slab with Cl, CO and an adatom, a finer k-mesh than the energies' moved an energy of adsorption by up to 0.02 eV (0.9%), a wider cell (where the site was the same) by 0.010 eV (0.5%), and more held layers by 0.007 eV (0.4%), where the percentages are of those energies' mean size.", "method": "Plane-wave PAW DFT. rev-vdW-DF2 made the structures and vibrations, from starts that learned potentials proposed, and r²SCAN+rVV10, optB88-vdW and RPBE are single points on those structures. optB88-vdW is close kin to rev-vdW-DF2, so their agreement shows little, and RPBE has no dispersion, so it binds large fragments too weakly. A star marks what is adsorbed. Each fragment is alone in its cell on a clean face, where a film that grows is crowded and rough. Energies are electronic, with no zero-point energy unless they say so. The slab is Mo66, with its lowest 30 atoms held, in a cell of 1.11 nm² by 25 Å, with a dipole correction. Its k-mesh is 2×2 shifted for structures and 3×3 for energies, which are extrapolated from a Gaussian smearing of 0.2 eV. Each energy had a search for lower electronic states. rev-vdW-DF2's also tested for a magnet, and the other methods have spin only where it found one. Free molecules and solids were relaxed in rev-vdW-DF2 too, in cells and meshes of their own, and each method has one cutoff for them and the slab. Atoms count as bonded within 1.22 times the sum of their covalent radii plus 0.1 Å, and hollows of different stacking aren't told apart. Wavenumbers are with the slab held still, so by the reduced mass the stretch of a bond to one of its atoms is too low, by up to about half where that atom is much the lighter.", "search": "The learned potential PET-MAD relaxed 112 starts, which were made by docking it at random sites. It then tried 96 changes to the lowest. Another learned potential relaxed 144 more starts. DFT relaxed 4 of the proposed structures. Its state came from none of those searches' starts, but from a second search or a saddle's descent.", "known_errors": ["Against 9 binding energies of H, O and small molecules on Ru, Rh and Ir, derived from measurements, the mean absolute error was 0.33 eV (29% of the mean size) in rev-vdW-DF2, 0.49 (43%) in r²SCAN+rVV10, 0.33 (29%) in optB88-vdW and 0.29 (25%) in RPBE. In rev-vdW-DF2, all of them were too strong. RPBE's error is mostly that of NH₃ and two alkanes, which it binds too weakly or not at all. In rev-vdW-DF2, 7 differences between them of over 0.2 eV (0.61 on average) were 25% off, and 100% had the right sign. So rev-vdW-DF2 missed our pass mark (0.2 eV and 25%, with differences under 50% off and 85% right in sign). Trends between faces are barely tested. No measured case had a halogen, a precursor or a large ligand, or was on Mo or a compound.", "In all 26 whole reactions that were checked against tabulated enthalpies (of metal halides, carbonyls and RuO₄), all four methods put the way from the gaseous precursor to the film too far uphill, by a mean 1.6 to 1.9 eV a molecule (47% to 57% of the mean size). Their spread doesn't show this error, and how it's shared among the steps is unknown.", "A random 75 early fragments were searched again, about three times as hard and from another seed. In rev-vdW-DF2 that found a state over 0.1 eV lower (3% of a mean formation energy) in 6 of them, by at most 0.8 eV. The larger ones among them had had about 50 to 65 starts on PET-MAD, where later ones have 112."], "first_starts_that_became_something_else_on_PET-MAD": {"MoH(cyclo[CCHCHCHCHCH])*": 2, "Mo(cyclo[CCHCHCHCHCH])* + H*": 1}, "formation_energy_eV": {"reaction": "Mo(solid) + 6 CH4(g) → Mo(C6H6)* + 9 H2(g)", "rev-vdW-DF2": 4.28, "r²SCAN+rVV10": 4.87, "optB88-vdW": 4.41, "RPBE": 6.51, "range": "2.23 eV, 44% of their mean size (0.59 eV without RPBE)", "signs": "agree"}, "in_rev-vdW-DF2": {"bonded": "Mo to 6 Mo; C to 1 Mo (×2); C to 2 Mo (×4)", "bonds_to_the_slab_Å": {"Mo1–Mo(s)": [2.41, 2.53, 2.76, 2.84, 3.01, 3.11], "C2–Mo(s)": [2.19], "C4–Mo(s)": [2.46, 2.69], "C6–Mo(s)": [2.21], "C8–Mo(s)": [2.42, 2.45], "C10–Mo(s)": [2.38, 2.58], "C12–Mo(s)": [2.4, 2.51]}, "own_bonds_Å": {"Mo1–C2": 2.64, "C2–C4": 1.48, "C4–C6": 1.44, "C6–C8": 1.44, "C8–C10": 1.48, "C2–C12": 1.48, "C10–C12": 1.48}, "bader_charge_e": -1.21, "bader_charges_e": {"Mo1": 0.01, "C2": -0.25, "C4": -0.21, "C6": -0.18, "C8": -0.26, "C10": -0.23, "C12": -0.22}, "work_function_eV": {"clean": 4.45, "with_it": 3.9}, "d_band_centre_of_the_bonded_atoms_when_clean_eV": -0.19, "largest_move_of_a_slab_atom_Å": 0.19, "wavenumbers_cm-1": "102 107 121 146 174 208 254 264 308 431 493 530 539 584 673 746 773 801 812 846 856 888 930 987 1012 1073 1090 1219 1248 1283 1323 1332 1366 2650 2883 2960 3021 3036 3070", "poses_and_their_eV_above_it_on_the_structures_mesh": [["Mo to 6 Mo; C to 1 Mo (×2); C to 2 Mo (×4)", 0.0], ["Mo to 6 Mo", 0.35]], "structure_Å": "Mo1 0.00 0.00 0.71; C2 -0.23 2.46 1.62; H3 -0.36 1.56 2.28; C4 1.00 3.26 1.84; H5 1.88 2.69 2.20; C6 0.93 4.64 2.23; H7 1.78 5.09 2.75; C8 -0.27 5.40 2.01; H9 -0.36 6.34 2.58; C10 -1.52 4.71 1.64; H11 -2.44 5.03 2.12; C12 -1.45 3.25 1.37; H13 -2.38 2.70 1.54; Mo(s) -0.94 0.14 -1.50; Mo(s) 1.09 -1.82 -1.42; Mo(s) 2.02 0.59 -0.69; Mo(s) -0.01 2.54 -0.55; Mo(s) -2.95 -0.72 0.03; Mo(s) -0.91 -2.51 0.05; Mo(s) 1.12 4.94 0.05; Mo(s) -1.00 6.72 0.11; Mo(s) -1.88 4.40 -0.70"}, "notes_on_the_results": {"doubts": ["It has a ring that lies on the slab, and holds its Mo by only one carbon, so it's well on the way to splitting."]}, "run_times": ["a search for a fragment's poses with the learned potential PET-MAD (79 atoms): 620 s on 16 vCPUs (AMD EPYC).", "relaxations with a learned potential, and not DFT (79 atoms): 15 s on one shared H100.", "rev-vdW-DF2 relaxation of a slab, 5 runs (66 to 79 atoms): 29 to 1,115 s each on 16 vCPUs (AMD EPYC, Intel Xeon).", "rev-vdW-DF2 single point on a slab, with a search for lower electronic states, 3 runs (66 to 79 atoms): 16 to 477 s each on 16 vCPUs (AMD EPYC, Intel Xeon).", "r²SCAN+rVV10 single point on a slab, with a search for lower electronic states, 2 runs (66 to 79 atoms): 117 to 199 s each on 16 vCPUs (AMD EPYC).", "optB88-vdW single point on a slab, with a search for lower electronic states, 2 runs (66 to 79 atoms): 36 to 79 s each on 16 vCPUs (AMD EPYC).", "RPBE single point on a slab, with a search for lower electronic states, 2 runs (66 to 79 atoms): 34 to 151 s each on 16 vCPUs (AMD EPYC, Intel Xeon).", "rev-vdW-DF2 force constants of an adsorbate by finite differences in the DFT code, 3 runs (79 atoms): 389 to 436 s each on 16 vCPUs (AMD EPYC)."]}